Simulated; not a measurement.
{"formula": "K2LiMnBr5", "space_group": "Cmc2_1", "property": "Bader charges", "method": {"name": "r²SCAN+U+rVV10 (U = 1.7 eV on Mn), with Bader's analysis of the density", "program": "our DFT code", "known_error": "In our tests on over 100 crystals, our DFT code's and VASP's mean charges of an element differed by 0.01 e in the median, and by about 0.3 e at most, in perchlorates, where our DFT code's match a calculation with all the electrons."}, "notes": ["Sites are numbered by element in the order of the structure's list, and are given only where an element's atoms differ by 0.05 e or more.", "A Bader charge is not an oxidation state: in a salt it's usually smaller, and in an alloy it also counts how the atoms share the space.", "Our own script averages the atoms' charges, and gives any maximum of the density on a bond between two like atoms of a non-metal or metalloid to those atoms.", "The remaining notes are on the crystal's structure and ground state.", "In our tests on five chlorides and bromides, the gap in r²SCAN with a U was up to 1.5 eV too narrow.", "r²SCAN+U+rVV10 can choose the wrong magnetic order, or give one to a crystal that really has none."], "structure": {"cell": {"a": 4.201, "b": 18.887, "c": 13.205}, "sites": [["K", "4a", 0, 0.124, 0], ["K", "4a", 0, 0.1347, 0.3696], ["Li", "4a", 0, 0.2269, 0.6471], ["Mn", "4a", 0, 0.4347, 0.2423], ["Br", "4a", 0, 0.0408, 0.6395], ["Br", "4a", 0, 0.297, 0.0337], ["Br", "4a", 0, 0.3111, 0.3131], ["Br", "4a", 0, 0.3564, 0.6821], ["Br", "4a", 0, 0.4998, 0.9067]], "relaxed_in": "r²SCAN+U+rVV10 (U = 1.7 eV on Mn)", "starting_structure": "a calculated one from the Alexandria database"}, "values": {"mean_charges_e": {"K": 0.84, "Li": 0.91, "Mn": 1.31, "Br": -0.78}, "charges_of_unlike_sites_e": {"Br1": -0.69, "Br2": -0.86, "Br3": -0.77, "Br4": -0.85, "Br5": -0.74}, "mean_basin_volumes_Å3": {"K": 21.1, "Li": 4.2, "Mn": 14.4, "Br": 40.2}}, "ground_state": {"method": "r²SCAN+U+rVV10", "program": "our DFT code", "energy_above_hull_meV_per_atom": 36, "magnetic_order": "antiferromagnetic"}, "run_times": {"this_property": ["Our DFT code, r²SCAN+U+rVV10 single point with Bader charges (36 atoms, 40 k-points, spin-polarised): 49 s on 16 vCPUs (AMD EPYC)."]}}